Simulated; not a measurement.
{"formula": "Na2Ni2MnO6", "space_group": "C2/m", "property": "refractive index and optical absorption", "method": {"name": "r²SCAN+U by independent particles, moved to HSE06's gap, without excitons, local fields, phonons or spin–orbit coupling", "program": "dft", "known_error": "We have no test on magnets, and in our tests on 54 other crystals with direct gaps over 1.2 eV, it missed the refractive index measured below the gap by 3% on average."}, "notes": ["The onsets share the error of HSE06's gap. In our tests on 44 magnetic insulators of 3d metals, HSE06 missed the measured gap, mostly an edge of absorption, by 0.7 eV on average, and was usually too wide.", "The remaining notes are on the crystal's structure and ground state.", "In our tests on oxides, the gap in r²SCAN with a U missed measured ones by 0.5 eV on average, and was about as often too wide as too narrow.", "r²SCAN+U can choose the wrong magnetic order, or give one to a crystal that really has none."], "caution": "Some of these results are doubtful; see the notes after them.", "values": {"refractive_index_at_long_wavelengths": 2.21, "electronic_permittivity": 4.89, "refractive_index_at_589_nm": 2.36, "refractive_index_at_589_nm_by_polarisation": {"along c": 2.01, "perpendicular to the bc plane": 2.42, "along b": 2.62}, "birefringence_at_long_wavelengths": 0.48, "birefringence_at_589_nm": 0.604, "abbe_number": null, "onset_of_direct_absorption_at_1_per_μm_eV": 2.53, "onset_above_band_gap_eV": 0.13, "onset_of_direct_absorption_at_10_per_μm_eV": 3.6, "direct_absorption_at_589_nm_per_μm": 0, "efficiency_of_an_ideal_solar_cell_0.5_μm_thick_by_direct_absorption_percent": 11.2}, "structure": {"cell": {"a": 5.142, "b": 8.433, "c": 5.726, "beta": 109.51}, "sites": [["Na", "4g", 0, 0.1733, 0], ["Ni", "4h", 0, 0.3336, 0.5], ["Mn", "2c", 0, 0, 0.5], ["O", "4i", 0.2609, 0, 0.3216], ["O", "8j", 0.2112, 0.1679, 0.6919]], "relaxed_in": "r²SCAN+U (U = 2.4 eV on Ni and 1.7 eV on Mn)", "starting_structure": "a calculated one from the Open Quantum Materials Database"}, "ground_state": {"method": "r²SCAN+U", "program": "dft", "energy_above_hull_meV_per_atom": 1, "magnetic_order": "antiferromagnetic"}, "notes_on_the_results": {"notes": ["Every transition is moved up by 1.51 eV, which makes the least direct gap 2.48 eV, as in HSE06. The band gap in HSE06 is 2.40 eV, and without phonons nothing is absorbed between the two.", "The transition across r²SCAN+U's least direct gap is forbidden or nearly so: its Kane energy 2|p|²/m is under 0.01 eV. No transition at that point up to 3.0 eV higher has a mean Kane energy of 1 eV.", "Some polarisation reaches 1 per μm at 2.51 eV, and at 3.07 eV all of them do, a spread of 0.56 eV. The first polarisation lies along a and the last perpendicular to the ab plane, 90° apart.", "Up to 9 eV, the mean ε₂, smoothed by 0.1 eV, has peaks of 0.87 at 2.7 eV, 5.7 at 4.1 eV and 7.4 at 5.6 eV.", "The mean index rises by 0.3164 from 656 to 486 nm, for an Abbe number of 4.3, which doesn't count, since the crystal absorbs at or near those wavelengths.", "Sunlight (AM1.5G) offers 7.5 mA/cm² above the band gap of 2.40 eV, of which a film 500 nm thick on a mirror, with no reflection at its front, absorbs 5.8 by direct transitions. With only the radiative loss of a perfect absorber with that gap, a film's efficiency would be 11.2%. That is as uncertain as the absorption near the edge.", "The shift exceeds the gap that it corrects, so the strength of the absorption near the edge is uncertain. Where that absorption is strong, the index is uncertain too, even at long wavelengths. In a magnet one shift for all transitions is crude, and those within an ion's own shell, which colour many such crystals, are missing."]}, "run_times": {"this_property": ["HSE06 single point with band energies (22 atoms, 36 k-points, bands at 7 k-points, spin-polarised): 1.7 min on 16 vCPUs (Intel Xeon).", "r²SCAN+U single point with independent-particle optics (22 atoms, 180 k-points, 45-point k-mesh for the optics, 191 bands, k·p interpolation between the k-points, spin-polarised): 68 s on 16 vCPUs (Intel Xeon).", "r²SCAN+U single point with independent-particle optics (22 atoms, 180 k-points, 1 k-point for the optics, 58 empty bands, spin-polarised): 45 s on 16 vCPUs (AMD EPYC).", "Together these used 57 vCPU-minutes."]}}